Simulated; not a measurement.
{"formula": "VNiGe", "space_group": "Pnma", "property": "surface energy and work function", "of": {"face": "(0 0 1)", "termination": "V, with Ge at 0.45 Å beneath it as cut"}, "method": {"name": "r²SCAN on a slab", "program": "dft", "known_error": "In our r²SCAN tests on four faces of Fe and Ni, work functions were 0.25 to 1.0 eV too low, and Fe's mean surface energy matched measurement; other magnets' are untested."}, "notes": ["The slab was started in the crystal's magnetic order, and no other was tried at the face.", "The surface stress is rough: in our test on one face of a metal, it went from 0.8 to 1.9 N/m with the mesh and the thickness.", "The moments are sizes, for each element's outermost atoms, however deep those lie. Each is within a sphere whose radius is about 0.4 of its atom's shortest bond, so a change in that bond at the face changes the value by that alone.", "The cut breaks 26.6 V–Ni (2.70 to 2.79 Å), 17.7 V–Ge (2.65 Å), 8.9 Ni–Ge (2.33 Å) and 8.9 V–V (3.13 Å) bonds per nm², for the two new faces together.", "The slab is bare and stoichiometric. A learned potential (PET-OMat) chose its cut and starting positions, from which r²SCAN relaxed it. A reconstruction may have been missed, and no other thickness was tried.", "The remaining notes are on the crystal's structure and ground state.", "r²SCAN can give a metal moments that are too large, or that the real one lacks, and can choose the wrong order.", "r²SCAN's large moments on V made several metals' volumes over 5% too large in our tests."], "structure": {"cell": {"a": 5.991, "b": 3.771, "c": 6.994}, "sites": [["V", "4c", 0.0259, 0.25, 0.1859], ["Ni", "4c", 0.1452, 0.25, 0.5587], ["Ge", "4c", 0.2586, 0.25, 0.8778]], "relaxed_in": "r²SCAN", "starting_structure": "a calculated one from the Materials Project", "slab": {"atoms": 24, "thickness_A": 14.0, "surface_cell": {"a": 3.77, "b": 5.99, "gamma": 90.0}}}, "values": {"surface_energy_J_per_m2": 2.17, "work_function_eV": 4.14, "tensile_surface_stress_averaged_over_directions_N_per_m": 1.8, "outer_atoms_move_out_from_slab_middle_A": {"V": -0.23}, "moment_within_spheres_of_topmost_atoms_μB": {"V": 2.17}, "their_moment_within_spheres_in_the_crystal_μB": {"V": 1.72}}, "ground_state": {"method": "r²SCAN", "program": "dft", "energy_above_hull_meV_per_atom": 0, "magnetic_order": "antiferromagnetic"}, "run_times": {"this_property": ["The learned potential PET-OMat, first guess at the structure, which DFT may not use (12 atoms): 8 s on 4 vCPUs (AMD EPYC).", "The learned potential PET-OMat, screening and relaxations of candidate slabs, 3 runs (at most 96 atoms): from 42 s (1 face) to 4.2 min (13 faces) on 16 vCPUs (AMD EPYC), summing to 6.0 min.", "r²SCAN relaxation in a fixed cell, 3 runs (spin-polarised, cell with vacuum): from 97 s (24 atoms, 70 k-points, 5 steps) to 5.0 min (24 atoms, 60 k-points, 11 steps) on 16 vCPUs, summing to 10 min.", "r²SCAN single point, 6 runs (spin-polarised): from 50 s (12 atoms, 1,320 k-points) to 4.2 min (60 atoms, 48 k-points, cell with vacuum) on 16 vCPUs (AMD EPYC), summing to 11 min.", "Together these used 7.2 vCPU-hours.", "These runs were for 3 cuts of its faces together."]}}